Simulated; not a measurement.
{"formula": "C2H2N8O3Pb", "space_group": "C2/c", "property": "band gap", "method": {"name": "HSE06, without phonons or spin–orbit coupling, but for the values that name the coupling", "program": "dft"}, "notes": ["HSE06's band edges were sought on its k-mesh, at points where the ground state's bands lie at or near their edges, and where its own levels pointed to a narrower gap. So a place that symmetry doesn't fix is usually taken from those bands, and is only rough.", "The change that spin–orbit coupling makes to the gap is from HSE06 made self-consistent with it.", "Coordinates of k are in the reciprocal axes of the conventional cell."], "structure": {"cell": {"a": 14.314, "b": 6.464, "c": 8.454, "beta": 121.34}, "sites": [["Pb", "4e", 0, 0.1003, 0.25], ["C", "8f", 0.2421, 0.2382, 0.91], ["O", "4e", 0, 0.481, 0.25], ["O", "8f", 0.0744, 0.2109, 0.0239], ["N", "8f", 0.1483, 0.1992, 0.753], ["N", "8f", 0.1708, 0.2026, 0.6185], ["N", "8f", 0.1789, 0.2428, 0.1317], ["N", "8f", 0.2252, 0.2623, 0.3148], ["H", "8f", 0.0179, 0.4258, 0.853]], "relaxed_in": "r²SCAN+rVV10", "starting_structure": "a measured one from the Crystallography Open Database"}, "values": {"band_gap_eV": 4.22, "gap_type": "indirect", "valence_top_at": "zone-boundary point k = (0.5, 0.5, −0.5)", "conduction_bottom_at": "near k = (0, 0.33, 0)", "least_direct_gap_eV": 4.26, "least_direct_gap_at": "near k = (0, 0.39, 0)", "band_gap_with_spin_orbit_eV": 4.15, "gap_type_with_spin_orbit": "indirect, but nearly direct", "least_direct_gap_with_spin_orbit_eV": 4.18}, "ground_state": {"method": "r²SCAN+rVV10", "program": "dft", "energy_above_hull_meV_per_atom": 492, "band_gap_eV": 3.32, "band_gap_with_spin_orbit_eV": 3.26, "magnetic_order": "none"}, "notes_on_the_results": {"on_the_method": {"known_error": "In our tests on crystals other than halides to which it gave 4 to 6 eV, HSE06 missed 14 measured band gaps by 0.4 eV on average, nearly always too narrow, and 28 edges of absorption by as much, either way."}}, "run_times": {"this_property": ["HSE06 single point with band energies, 2 runs (32 atoms): 29 s (16 k-points, bands at 2 k-points) and 43 s (3×3×3 k-mesh, bands at 7 k-points) on 16 vCPUs (AMD EPYC).", "HSE06+SOC single point with band energies (32 atoms, 16 k-points, bands at 2 k-points): 2.0 min on 32 vCPUs (AMD EPYC).", "Together these used 83 vCPU-minutes."]}}